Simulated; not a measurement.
{"formula": "CoMnCr2O6", "space_group": "R3", "property": "surface energy and band edges", "of": {"face": "(1 0 -1 4)", "terminations": ["half a plane of O, with O at 0.12 Å, O at 0.84 Å, O at 0.93 Å and 2 Cr at 1.11 Å beneath it as cut", "half a plane of O, with 2 O at 0.73 Å beneath it as cut"]}, "method": {"name": "r²SCAN+U (U = 2.3 eV on Co, 1.7 eV on Mn and 1 eV on Cr) on a slab", "program": "dft"}, "notes": ["The cut leaves half of one plane on each side, and a face that ends in a whole plane can have very different values.", "The cut breaks 11.0 Cr–O (1.96 to 2.02 Å), 6.8 Co–O (1.99 to 2.21 Å) and 4.1 Mn–O (1.94 Å) bonds per nm², for the two new faces together.", "The slab's two sides differ, so its energy and stress are their means, and any pair of numbers is in the order of the terminations.", "With a U, the d or f electrons at a face may have several states, and no other was sought.", "The slab is bare and stoichiometric. A learned potential (PET-OMat) chose its cut.", "The remaining notes are on the crystal's structure and ground state.", "In our tests on oxides, the gap in r²SCAN with a U missed measured ones by 0.5 eV on average, and was about as often too wide as too narrow.", "r²SCAN+U can choose the wrong magnetic order, or give one to a crystal that really has none."], "caution": "Some of these results are doubtful; see the notes after them.", "values": {"mean_surface_energy_J_per_m2": null, "ionisation_energy_eV": null, "electron_affinity_eV": null}, "structure": {"cell": {"a": 4.991, "c": 13.526}, "sites": [["Co", "3a", 0, 0, 0], ["Mn", "3a", 0, 0, 0.486], ["Cr", "3a", 0, 0, 0.2886], ["Cr", "3a", 0, 0, 0.7948], ["O", "9b", 0.0157, 0.3003, 0.3919], ["O", "9b", 0.021, 0.6742, 0.5528]], "relaxed_in": "r²SCAN+U (U = 2.3 eV on Co, 1.7 eV on Mn and 1 eV on Cr)", "starting_structure": "a calculated one from the Alexandria database", "slab": {"atoms": 120, "thickness_A": 16.0, "surface_cell": {"a": 7.32, "b": 9.98, "gamma": 90.0}}}, "ground_state": {"method": "r²SCAN+U", "program": "dft", "energy_above_hull_meV_per_atom": 27, "magnetic_order": "ferrimagnetic"}, "notes_on_the_results": {"notes": ["As cut, the slab has an electric field inside, from a polar cut or from charge that passes between its sides, and it wasn't relaxed. Another termination of this face needn't have one. Such a field tilts a slab's levels, and makes its energy depend on its thickness. So its figures are unreliable, and none is given as a value."], "on_the_method": {"known_error": "None applies, since it gives no value."}}, "run_times": {"this_property": ["The learned potential PET-OMat, first guess at the structure, which DFT may not use (10 atoms): 9 s on 4 vCPUs (AMD EPYC).", "The learned potential PET-OMat, screening and relaxations of candidate slabs, 3 runs (at most 96 atoms): from 99 s (1 face) to 4.0 min (14 faces) on 16 vCPUs (AMD EPYC), summing to 7.7 min.", "r²SCAN+U single point, with its SCF unconverged (50 atoms, 25 k-points, spin-polarised, cell with vacuum): 47 min on 16 vCPUs (Intel Xeon).", "r²SCAN+U single point, unfinished (50 atoms, 25 k-points, spin-polarised, cell with vacuum): 5.0 h on 32 vCPUs (Intel Xeon).", "r²SCAN+U single point, 15 runs (spin-polarised): from 20 s (20 atoms, 90 k-points) to 27 min (60 atoms, 88 k-points, cell with vacuum) on 16 vCPUs, summing to 75 min.", "r²SCAN+U single point, 4 runs (10 atoms, spin-polarised): from 45 s (150 k-points) to 1.9 min (312 k-points) on 4 vCPUs (Intel Xeon), summing to 5.6 min.", "r²SCAN+U single point (120 atoms, 48 k-points, spin-polarised, cell with vacuum): 37 min on 32 vCPUs (Intel Xeon).", "r²SCAN+U relaxation in a fixed cell, 9 runs (spin-polarised): from 10 s (10 atoms, 150 k-points, 5 steps) to 9.6 min (50 atoms, 56 k-points, cell with vacuum, 5 steps) on 16 vCPUs, summing to 25 min.", "r²SCAN+U single point with band energies, 2 runs (spin-polarised, cell with vacuum): 4.9 min (60 atoms, 24 k-points, bands at 29 k-points) and 13 min (50 atoms, 121 k-points, bands at 38 k-points) on 16 vCPUs (Intel Xeon).", "r²SCAN+U single point with band energies (10 atoms, 81 k-points, bands at 1 k-point, spin-polarised): 15 s on 4 vCPUs (Intel Xeon).", "HSE06 single point with band energies (10 atoms, 81 k-points, bands at 3 k-points, spin-polarised): 18 s on 16 vCPUs (AMD EPYC).", "HSE06 single point, with its SCF unconverged (30 atoms, 20 k-points, spin-polarised, cell with vacuum): 10 min on 16 vCPUs (Intel Xeon).", "HSE06 single point, 2 runs (spin-polarised, cell with vacuum): 70 min (30 atoms, 20 k-points) and 72 min (40 atoms, 12 k-points) on 16 vCPUs (Intel Xeon).", "Together these used 267 vCPU-hours.", "These runs were for 4 cuts of its faces together."]}}